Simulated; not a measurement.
{"formula": "Cd2Nb2O7", "space_group": "Ima2", "property": "Bader charges", "method": {"name": "r²SCAN, with Bader's analysis of the density", "program": "our DFT code", "known_error": "In our tests on over 100 crystals, our DFT code's and VASP's mean charges of an element differed by 0.01 e in the median, and by about 0.3 e at most, in perchlorates, where our DFT code's match a calculation with all the electrons."}, "notes": ["Sites are numbered by element in the order of the structure's list, and are given only where an element's atoms differ by 0.05 e or more.", "A Bader charge is not an oxidation state: in a salt it's usually smaller, and in an alloy it also counts how the atoms share the space.", "Our own script averages the atoms' charges, and gives any maximum of the density on a bond between two like atoms of a non-metal or metalloid to those atoms.", "The remaining notes are on the crystal's structure and ground state.", "The gap in r²SCAN is typically 20 to 30% too narrow, by our tests."], "structure": {"cell": {"a": 7.332, "b": 10.405, "c": 7.381}, "sites": [["Cd", "4a", 0, 0, 0], ["Cd", "4b", 0.25, 0.2437, 0.2443], ["Nb", "4a", 0, 0, 0.4999], ["Nb", "4b", 0.25, 0.7437, 0.7538], ["O", "4b", 0.25, 0.0668, 0.4789], ["O", "4b", 0.25, 0.1256, 0.9878], ["O", "4b", 0.25, 0.6802, 0.4856], ["O", "8c", 0.0542, 0.6244, 0.7892], ["O", "8c", 0.0589, 0.6268, 0.1746]], "relaxed_in": "r²SCAN", "starting_structure": "a calculated one from the Materials Project"}, "values": {"mean_charges_e": {"Cd": 1.36, "Nb": 2.91, "O": -1.22}, "charges_of_unlike_sites_e": {"O1": -1.24, "O2": -1.17, "O3": -1.22, "O4": -1.24, "O5": -1.22}, "mean_basin_volumes_Å3": {"Cd": 15.3, "Nb": 8.8, "O": 13.2}}, "ground_state": {"method": "r²SCAN", "program": "our DFT code", "energy_above_hull_meV_per_atom": 11, "magnetic_order": "none"}, "run_times": {"this_property": ["Our DFT code, r²SCAN single point with Bader charges (22 atoms, 5×5×5 k-mesh): 41 s on 4 vCPUs (AMD EPYC)."]}}